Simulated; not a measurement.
{"formula": "CaScF5", "space_group": "C2/c", "property": "effective masses", "method": {"name": "r²SCAN without spin–orbit coupling or phonons, as the bare bands' conductivity masses, averaged over each edge's carriers at 300 K", "program": "The DFT code and BoltzTraP2 26.3.1"}, "notes": ["A carrier's mass is the harmonic mean over directions.", "The distance to the next band is the least at one k-point, among the states within 0.1 eV of the edge.", "Values are capped at 50 mₑ. A heavier mass is only rough, and the interpolation's noise can make it far too light.", "Coordinates of k are in the reciprocal axes of the conventional cell.", "The remaining notes are on the crystal's structure and ground state.", "The gap of a halide in r²SCAN is typically 25 to 35% too narrow, by our tests."], "caution": "Some of these results are doubtful; see the notes after them.", "structure": {"cell": {"a": 9.205, "b": 6.637, "c": 7.815, "beta": 115.12}, "sites": [["Ca", "4e", 0, 0.4584, 0.25], ["Sc", "4a", 0, 0, 0], ["F", "4e", 0, 0.0908, 0.25], ["F", "8f", 0.0127, 0.3007, 0.9672], ["F", "8f", 0.236, 0.0248, 0.6226]], "relaxed_in": "r²SCAN", "starting_structure": "a calculated one from the Open Quantum Materials Database"}, "values": {"electron_mass_mₑ": 14, "electron_masses_by_direction_mₑ": {"along c": 4.9, "along b": "over 50", "normal to the bc plane": "over 50"}, "electron_density_of_states_mass_mₑ": 24, "effective_density_of_conduction_states_at_300_K_per_cm3": 3e+21, "conduction_bottom_at": "zone-boundary point k = (0.5, 0.5, 0)", "distance_to_the_next_conduction_band_eV": 0.0, "hole_mass_mₑ": 7.7, "hole_masses_by_direction_mₑ": {"at 5° from the normal to the bc plane": 5.0, "along b": 7.0, "at 5° from c": 22}, "hole_density_of_states_mass_mₑ": 7.2, "effective_density_of_valence_states_at_300_K_per_cm3": 4.9e+20, "valence_top_at": "Γ", "distance_to_the_next_valence_band_eV": 0.0}, "ground_state": {"method": "r²SCAN", "program": "dft", "energy_above_hull_meV_per_atom": 35, "magnetic_order": "none"}, "notes_on_the_results": {"notes": ["The conduction band comes within 0.02 eV of its bottom at Γ too.", "Electrons, whose edge lies at the zone-boundary point k = (0.5, 0.5, 0): 4.86 mₑ along c, 110 along b and 180 normal to the bc plane, with a harmonic mean of 13.6. Their band comes within 0.02 eV of that edge at Γ, where the gap counts as direct. Their density-of-states mass, with all bands and valleys, is 24.2 mₑ. At the edge's own wavevector, the next band lies 0.06 eV higher. Among the states within 0.1 eV of the edge, that vertical distance falls to zero.", "The remaining notes are on the crystal's structure and ground state.", "The crystal's relaxation moved far from the starting structure."], "on_the_method": {"known_error": "We have no test on bands as narrow as its electrons' and holes', whose masses depend strongly on the functional, and whose real carriers often hop as small polarons."}}, "run_times": {"this_property": ["r²SCAN single point with band energies, 4 runs (14 atoms, 48 k-points): from 9 s (bands at 320 k-points) to 14 s (bands at 305 k-points) on 16 vCPUs, summing to 46 s.", "BoltzTraP2, band interpolation and Boltzmann transport (14 atoms, 14 bands, 347 irreducible k-points): 7 s on 4 vCPUs (AMD EPYC).", "Together these used 13 vCPU-minutes."]}}